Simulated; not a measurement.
{"formula": "Li4CaP2", "space_group": "R-3m", "property": "orbital make-up of the electronic states", "method": {"name": "r²SCAN, with Löwdin's projections of the states", "program": "our DFT code", "known_error": "In our tests on 61 crystals, our DFT code and VASP agreed within 0.05 eV on a centre and 1 point on a share nine times in ten, but another choice of orbitals often changes a share by 10 to 60% of itself, and typically moves a centre by 0.1 eV, or by 0.3 for an early metal's d and 0.7 for a metal's p."}, "notes": ["Our DFT code projects the states on free atoms' orbitals, made orthogonal by Löwdin's method, and our own script averages over energy, so counts and shares are approximate.", "A shell's centre is the mean energy of the middle 80% of its filled states, over all its element's atoms, and its marks are the means around their 10% and 90% points. Its count includes its share of the bonds, so a formally empty shell has one too.", "Energies are from the valence-band top, and states are counted down to −17 eV. A shell may have gaps between its marks, so its centre is a mean and needn't be a level. Weight in a distant band can pull a mark far out, and the centre too.", "The shares of the highest filled and the lowest empty state are means over any states that are degenerate with them. Those within 0.3 eV can differ, since a flatter band nearby can outweigh that state.", "The empty d shell of Ca is projected on for the shares, and not for the counts.", "The d shell of Ca is wide enough to take in part of the neighbours' states, so its weight in the filled states can be too high.", "The remaining notes are on the crystal's structure and ground state.", "The gap in r²SCAN is typically 20 to 30% too narrow, by our tests."], "caution": "Some of these results are doubtful; see the notes after them.", "values": {"filled_shells": {"P 3p": {"electrons_per_atom": 5.0, "centre_eV": -1.61, "lower_mark_eV": -2.8, "upper_mark_eV": -0.7}}, "shares_within_0.3_eV_of_the_valence_band_top_percent": {"P 3p": 94, "Ca 3d": 2, "the rest": 4}, "shares_within_0.3_eV_of_the_conduction_band_bottom_percent": {"Ca 3d": 40, "P 3p": 2, "the rest": 58}, "shares_of_the_highest_filled_state_percent": {"P 3p": 97, "the rest": 3}, "shares_of_the_lowest_empty_state_percent": {"Ca 3d": 41, "the rest": 59}}, "structure": {"cell": {"a": 4.219, "c": 22.563}, "sites": [["Li", "6c", 0, 0, 0.1368], ["Li", "6c", 0, 0, 0.4236], ["Ca", "3a", 0, 0, 0], ["P", "6c", 0, 0, 0.2498]], "relaxed_in": "r²SCAN", "starting_structure": "a calculated one, made by putting other elements into a structure from the Materials Project or the Crystallography Open Database and relaxing it with the learned potential PET-OMat"}, "ground_state": {"method": "r²SCAN", "program": "our DFT code", "energy_above_hull_meV_per_atom": 4, "magnetic_order": "none"}, "notes_on_the_results": {"notes": ["The rest of the states lies in shells that aren't named, such as most elements' outer s, or in no orbital, as between the atoms. At the conduction-band bottom it is so large that the named shells are a poor description. Most metals' empty p shells aren't projected on, so their neighbours' counts and shares take in part of that weight."]}, "run_times": {"this_property": ["Our DFT code, r²SCAN single point with density of states, 2 runs (7 atoms, 7×7×7 k-mesh, 15×15×15 k-mesh for the density of states): 6 to 9 s each on 16 vCPUs.", "Of these, the runs added for the analysis of the shells (methods run: r²SCAN) used 2.4 vCPU-minutes.", "Of these, the runs added for the analysis of the band edges (methods run: r²SCAN) used 96 vCPU-seconds.", "A calculation may also rest on runs that weren't added for it."]}}